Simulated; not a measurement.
{"formula": "La2OsO5", "space_group": "I4/m", "property": "band gap", "method": {"name": "HSE06, without phonons or spin–orbit coupling", "program": "dft", "known_error": "In our one test on a magnet of a 4d or 5d metal HSE06's gap was about 2 eV wider than the measured one, and in 44 magnetic insulators of 3d metals it missed by 0.7 eV on average."}, "notes": ["HSE06's band edges were sought on its k-mesh, at points where the ground state's bands lie at or near their edges, and where its own levels pointed to a narrower gap. So a place that symmetry doesn't fix is usually taken from those bands, and is only rough.", "Spin–orbit coupling, which is left out, may change this gap.", "An atomic sphere holds only a third to three quarters of a 4d or 5d ion's spin.", "Coordinates of k are in the reciprocal axes of the conventional cell.", "The remaining notes are on the crystal's structure and ground state.", "The magnetic orders were compared without spin–orbit coupling, which is strong on Os, and can change which is lowest.", "r²SCAN can choose the wrong magnetic order, or give one to a crystal that really has none."], "structure": {"cell": {"a": 8.96, "c": 6.028}, "sites": [["La", "8h", 0.1055, 0.3182, 0], ["Os", "4e", 0, 0, 0.318], ["O", "4d", 0, 0.5, 0.25], ["O", "16i", 0.0942, 0.8137, 0.2413]], "relaxed_in": "r²SCAN", "starting_structure": "a calculated one from the Open Quantum Materials Database"}, "values": {"band_gap_eV": 1.94, "gap_type": "indirect", "valence_top_at": "zone-boundary point k = (0.5, 0.5, 0)", "conduction_bottom_at": "near k = (0, 0, 0.5)", "least_direct_gap_eV": 2.07, "least_direct_gap_at": "zone-boundary point k = (0.5, 0, 0.5)", "band_gap_with_spin_orbit_eV": null, "sizes_of_the_largest_moments_within_atomic_spheres_μB": {"Os": 0.66}}, "ground_state": {"method": "r²SCAN", "program": "dft", "energy_above_hull_meV_per_atom": 0, "band_gap_eV": 0.88, "band_gap_with_spin_orbit_eV": 0.89, "magnetic_order": "antiferromagnetic"}, "notes_on_the_results": {"notes": ["HSE06 with spin–orbit coupling isn't set up here for magnets. The change that the coupling makes in r²SCAN would leave a gap of 1.95 eV, but what it does to this partly filled shell there needn't hold in HSE06."]}, "run_times": {"this_property": ["HSE06 single point with band energies (16 atoms, 45 k-points, bands at 6 k-points, spin-polarised): 1.8 min on 16 vCPUs (Intel Xeon)."]}}